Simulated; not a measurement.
{"formula": "MgAgSb", "space_group": "I-4c2", "property": "point defect", "of": {"defect": "Sr on Ag's site", "site": ["Ag", "8e", 0.2801, 0.2801, 0.25]}, "method": {"name": "r²SCAN supercell at one k-point, searched from several starting structures in PBEsol, corrected for its size, and set against HSE06's band edges", "program": "VASP 6.6.1, with our DFT code for the band edges and the permittivity, and pydefect 0.10.1 for the correction"}, "caution": "Some of these results are doubtful; see the notes after them.", "values": {"host_band_gap_eV": 0.3, "stable_charges": [1, 0], "further_charges_may_be_stable": true, "transition_levels": [{"charges": "+1/0", "above_valence_band_eV": 0.29, "below_conduction_band_eV": 0.0, "kind": "shallow donor"}], "formation_energy_with_fermi_level_at_valence_band_top_eV": {"+1": 2.21, "0": 2.5}, "formation_energy_with_fermi_level_in_mid_gap_eV": 2.36, "growth_for_these_energies": {"favours_the_defect": "most", "chemical_potentials_from_elements_at_0_K_eV": {"Sr": -2.98, "Ag": 0.0}, "in_equilibrium_with": ["the phases into which the crystal would decompose, in its place", "elemental Ag", "elemental Sb", "solid Mg₃Sb₂ from the Materials Project", "solid SrMg₂Sb₂ from the Materials Project"]}}, "structure": {"cell": {"a": 9.221, "c": 12.653}, "sites": [["Mg", "16i", 0.0276, 0.2809, 0.1133], ["Ag", "4a", 0, 0, 0.25], ["Ag", "4b", 0, 0, 0], ["Ag", "8e", 0.2801, 0.2801, 0.25], ["Sb", "16i", 0.0267, 0.2661, 0.3832]], "relaxed_in": "r²SCAN", "starting_structure": "a measured one from the Crystallography Open Database"}, "ground_state": {"method": "r²SCAN", "program": "our DFT code", "energy_above_hull_meV_per_atom": 23, "magnetic_order": "none"}, "notes_on_the_results": {"notes": ["Charges from +1 to −1 were calculated, in a supercell of 96 atoms whose images lie 13.0 Å apart. There, at one mean-value k-point, away from Γ, VASP relaxed 13 defect structures with PBEsol, and then, with r²SCAN, the best at each charge that the defect held. A relaxation stops, often at its first step in the second functional, once it is predicted to gain under 4 meV more in the first or 8 meV in the second, and that gain is counted. One that runs out of steps may have up to 50 meV left. The size correction (after Kumagai and Oba) uses a static permittivity of 31 to 32 by axis. Of three sites it is on the one that is lowest at a charge of +1, by 0.25 and 0.79 eV in PBEsol. Its other charges were started only there, and on another site its levels may differ.", "Aligned by the mean electrostatic potential, HSE06's valence-band top lies 0.17 eV below r²SCAN's, and its conduction-band bottom 0.10 eV below r²SCAN's, whose gap is 0.22 eV with the supercell's settings. These values leave out spin–orbit coupling, which hardly changes the ground state's gap. Unless it is said below, a deep level stays put while those edges move, so its depth changes by that edge's shift.", "The level (+1/0) is shallow: no deeper state of its electron was found by a search that began in PBEsol, and a hydrogen-like model with a calculated band mass of 0.27 free-electron masses binds it by under 0.01 eV.", "At a charge of +1, it has 5 Sb at 3.03 to 3.38 Å, 3 Ag at 3.21 to 3.37 Å and 1 Mg at 3.45 Å, where Ag had 4 Sb at 2.87 Å, 1 Ag at 2.87 Å and 4 Mg at 2.91 Å (of which 3 Mg are now 3.84 to 4.23 Å away, 1 Ag is now 4.81 Å away and 1 Sb is now 5.02 Å away), and lies 2.4 Å off the site, and one Mg atom has moved 3.0 Å away from the defect's site.", "These energies put the crystal 23 meV per atom above its competing phases of other formulas, which is within the functional's error, so it is taken as level with them, which narrows the chemical potentials' range or fixes them.", "At a charge of −1 the extra electrons spread widely from each of the search's usual starting structures that settled in PBEsol, whose conduction band lies too low. So four distorted starting structures were relaxed again at a k-point where that band lies 0.37 eV higher. None gave a settled structure with those electrons localised in the gap. A DX centre isn't ruled out.", "At a charge of +1 it has moved so far that it is really an interstitial beside a vacancy. Only the nearest neighbours are listed, so longer bonds may be left out.", "Another form of this crystal is 3 meV per atom lower, so this one may be unstable to a distortion that this supercell can't hold.", "The remaining notes are on the crystal's structure and ground state.", "In r²SCAN, a gap as narrow as this crystal's is often half the real one, or less."], "on_the_method": {"known_error": "Twenty donors' levels were 0.15 eV from measured ones on average, but the seven deeper than 0.1 eV were 0.4 off and the worst 1.4; formation energies were 0.5 eV off for Schottky and Frenkel pairs, nearly all in halides, and a like calculation of neutral oxygen vacancies was 0.8 eV off."}}, "run_times": {"this_property": ["Our DFT code, r²SCAN single point (24 atoms, 16 k-points): 24 s on 4 vCPUs (Intel Xeon).", "Our DFT code, HSE06 single point with band energies, 3 runs (24 atoms, 3×3×3 k-mesh): from 3.2 min (bands at 4 k-points) to 5.4 min (bands at 10 k-points) on 32 vCPUs (Intel Xeon), summing to 14 min.", "Our DFT code, r²SCAN single point with band energies (24 atoms, 75 k-points, bands at 4 k-points): 71 s on 4 vCPUs (Intel Xeon).", "Our DFT code, r²SCAN DFPT Γ-point phonons, permittivity and Born charges with their ground state (24 atoms, 75 k-points, 8×8×8 k-mesh for the density and further k-points of its own for the field's response): 21 min on 16 vCPUs (Intel Xeon).", "pydefect, finite-size charge corrections, 12 runs: 2 to 3 s each on 4 vCPUs (AMD EPYC), summing to 28 s.", "Its runs, timed or not, include those on the perfect crystal, and any on an element, but not those behind its hull of competing phases."]}}